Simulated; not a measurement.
{"formula": "KTlOsF6", "space_group": "C2", "property": "a calculation that gave no result", "of": {"calculation": "magnetocrystalline anisotropy", "settings": {"functional": "r2SCAN", "self-consistent": false}}, "method": {"name": "magnetocrystalline anisotropy, for the crystal as relaxed in r²SCAN", "program": "dft"}, "notes": ["The remaining notes are on the crystal's structure and ground state.", "The magnetic orders were compared without spin–orbit coupling, which is strong on Os, and can change which is lowest.", "r²SCAN can choose the wrong magnetic order, or give one to a crystal that really has none."], "caution": "The crystal's structure or ground state is in some doubt; see the notes after the results.", "structure": {"cell": {"a": 6.391, "b": 10.738, "c": 5.186, "beta": 91.96}, "sites": [["K", "2a", 0, 0, 0], ["Tl", "2b", 0, 0.3402, 0.5], ["Os", "2a", 0, 0.6626, 0], ["F", "4c", 0.138, 0.5297, 0.2088], ["F", "4c", 0.1378, 0.795, 0.2083], ["F", "4c", 0.2353, 0.6614, 0.7818]], "relaxed_in": "r²SCAN", "starting_structure": "a calculated one from the Alexandria database"}, "ground_state": {"method": "r²SCAN", "program": "dft", "energy_above_hull_meV_per_atom": 63, "magnetic_order": "ferromagnetic", "kind_of_order_is_decided_in_this_method": false}, "notes_on_the_results": {"notes": ["The anisotropy is not settled, since second variation couldn't be solved, and self-consistent runs alone aren't made for an order of so low a symmetry. The finest k-mesh has 90 points, with a smearing of 0.05 eV.", "The remaining notes are on the crystal's structure and ground state.", "The crystal's relaxation began in space group P312 with 9 atoms in the primitive cell, and didn't keep that symmetry.", "The magnetic order is undecided, since the lowest states are too close to rank with confidence.", "Without a U, the gap in r²SCAN of a compound with moments on an open d shell can be several times too narrow."]}, "run_times": {"this_calculation": ["r²SCAN single point with force-theorem magnetic anisotropy, stopped by an error (9 atoms, 90 k-points, spin-polarised): 56 s on 16 vCPUs (Intel Xeon).", "r²SCAN single point (9 atoms, 90 k-points, spin-polarised): 87 s on 4 vCPUs (Intel Xeon).", "pymatgen, Ewald sums of magnetic dipoles: 1 s on 4 vCPUs (AMD EPYC).", "Together these used 21 vCPU-minutes."]}}